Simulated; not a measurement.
{"formula": "Sc5Te2", "space_group": "Cmcm", "property": "surface energy and work function", "of": {"face": "(0 0 1)", "termination": "Sc5Te2, with Sc5Te2 at 2.08 Å beneath it as cut"}, "method": {"name": "r²SCAN on a slab", "program": "dft", "known_error": "In our r²SCAN tests on four faces of Fe and Ni, work functions were 0.25 to 1.0 eV too low, and Fe's mean surface energy matched measurement; other magnets' are untested."}, "notes": ["The slab was started in the crystal's magnetic order, and no other was tried at the face.", "The surface stress is rough: in our test on one face of a metal, it went from 0.8 to 1.9 N/m with the mesh and the thickness.", "The moments are sizes, for each element's outermost atoms, however deep those lie. Each is within a sphere whose radius is about 0.4 of its atom's shortest bond, so a change in that bond at the face changes the value by that alone.", "The cut breaks 20.6 Sc–Sc (2.96 to 3.72 Å) and 15.5 Sc–Te (3.03 to 3.08 Å) bonds per nm², for the two new faces together.", "The slab is bare and stoichiometric. A learned potential (PET-OMat) chose its cut and starting positions, from which r²SCAN relaxed it. A reconstruction may have been missed, and no other thickness was tried.", "The values leave out spin–orbit coupling.", "The remaining notes are on the crystal's structure and ground state.", "r²SCAN can give a metal moments that are too large, or that the real one lacks, and can choose the wrong order."], "caution": "The crystal's structure or ground state is in some doubt; see the notes after the results.", "structure": {"cell": {"a": 4.194, "b": 36.969, "c": 4.165}, "sites": [["Sc", "4c", 0, 0.0326, 0.25], ["Sc", "4c", 0, 0.2499, 0.25], ["Sc", "4c", 0, 0.4654, 0.25], ["Sc", "4c", 0, 0.612, 0.25], ["Sc", "4c", 0, 0.8267, 0.25], ["Te", "4c", 0, 0.6907, 0.25], ["Te", "4c", 0, 0.9059, 0.25]], "relaxed_in": "r²SCAN", "starting_structure": "a calculated one from the Alexandria database", "slab": {"atoms": 42, "thickness_A": 12.5, "surface_cell": {"a": 4.19, "b": 18.6, "gamma": 83.5}}}, "values": {"surface_energy_J_per_m2": 0.89, "work_function_eV": 3.26, "tensile_surface_stress_averaged_over_directions_N_per_m": 1.9, "outer_atoms_move_out_from_slab_middle_A": {"Sc": {"least": -0.27, "greatest": 0.31}, "Te": 0.05}, "moment_within_spheres_of_topmost_atoms_μB": {"Sc": 0.34}, "their_moment_within_spheres_in_the_crystal_μB": {"Sc": {"least": 0, "greatest": 0.47}}}, "ground_state": {"method": "r²SCAN", "program": "dft", "energy_above_hull_meV_per_atom": 47, "magnetic_order": "ferromagnetic", "kind_of_order_is_decided_in_this_method": false}, "notes_on_the_results": {"notes": ["The remaining notes are on the crystal's structure and ground state.", "The magnetic order is undecided, since the lowest states are too close to rank with confidence."]}, "run_times": {"this_property": ["The learned potential PET-OMat, first guess at the structure, which DFT may not use (14 atoms): 15 s on 4 vCPUs (Intel Xeon).", "The learned potential PET-OMat, screening and relaxations of candidate slabs, 4 runs: from 26 s (at most 96 atoms, 1 face) to 3.2 min (at most 96 atoms, 14 faces) on 16 vCPUs, summing to 5.5 min.", "r²SCAN relaxation in a fixed cell (14 atoms, 81 k-points, spin-polarised, cell with vacuum, 5 steps): 1.8 min on 4 vCPUs (AMD EPYC 9R45).", "r²SCAN relaxation in a fixed cell, 4 runs (42 atoms, 18 k-points, spin-polarised, cell with vacuum): from 4.2 min (5 steps) to 19 min (6 steps) on 16 vCPUs (Intel Xeon), summing to 41 min.", "r²SCAN single point, 3 runs (14 atoms, spin-polarised): from 3.5 min to 6.1 min (both of those: 624 k-points) on 4 vCPUs, summing to 14 min.", "r²SCAN single point (14 atoms, 676 k-points, spin-polarised): 6 s on one H100 GPU.", "r²SCAN single point, 4 runs (42 atoms, 39 k-points, spin-polarised, cell with vacuum): 3.1 to 8.0 min each on 16 vCPUs, summing to 22 min.", "Together these used 19 vCPU-hours and 6 s of an H100.", "These runs were for 5 cuts of its faces together."]}}